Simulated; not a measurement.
{"formula": "Rb2BiMoO4(PO4)", "space_group": "Ibca", "property": "lattice thermal conductivity", "of": {"temperature_K": 300}, "method": {"name": "the phonons' Boltzmann equation with three-phonon, four-phonon and isotope scattering, and wave-like tunnelling between branches, on forces from r²SCAN", "program": "The DFT code, and phono3py 4.13, with our own scripts for the force constants, the four-phonon rates and the isotopes' scattering", "known_error": "In our test of r²SCAN near 300 K on 7 crystals with such strongly damped phonons, it was typically a factor of 1.4 from the measured value, and mostly too low. Our first tests had four-phonon rates from the quartic constants alone. With this record's method, on r²SCAN's or r²SCAN+rVV10's forces from the DFT code, 68 crystals' conductivities near 300 K lay a median of 12% above their measured values, and missed them by a factor of 1.3 on average. Most of those have no molecular ion."}, "notes": ["The crystal is taken as perfectly ordered, and any mixing of its elements on one kind of site, as in a solid solution, would usually lower the conductivity, and greatly if their masses differ widely.", "The conductivity is a mean over directions, for the perfect lattice as it is at 0 K, whether or not that survives to this temperature.", "The force constants were fitted to the forces in 36 randomly displaced supercells, with Born charges found by perturbation theory with r²SCAN.", "The strongest bonds set the cubic forces' share, which says little of a loosely held atom.", "The carriers' medians are weighted by the heat that each mode carries, and that of the free path needn't be the product of the other two. These medians follow whichever modes still carry the heat, so more scattering can raise them.", "Branches are counted from the lowest at each wavevector.", "The phonons' mesh has 90 wavevectors, and a listed mode's share of the heat is that of all its equivalent wavevectors together. The modes nearest Γ also stand for the longer waves that the mesh misses, so their shares, and those of the lowest frequencies, depend on the mesh. The four-phonon rates are sampled at random, so the lifetime and share of a mode that is scattered mostly that way can be far off.", "Tunnelling between branches is in the conductivity, and is left out of the shares of the heat and of the medians.", "An element's sites are numbered in the order in which the structure lists them.", "Wavevectors q are in the reciprocal axes of the conventional cell.", "The vibrations are calculated without spin–orbit coupling, which can shift them with such heavy atoms.", "The remaining notes are on the crystal's structure and ground state.", "With spin–orbit coupling a gap in r²SCAN is usually too narrow, so it needn't be nearer the real one than the gap without."], "caution": "Some of these results are doubtful; see the notes after them.", "structure": {"cell": {"a": 7.096, "b": 12.512, "c": 20.505}, "sites": [["Rb", "16f", 0.0352, 0.0829, 0.1572], ["Bi", "8d", 0.25, 0.3313, 0], ["Mo", "8e", 0, 0.25, 0.3371], ["P", "8d", 0.25, 0.0728, 0], ["O", "16f", 0.0604, 0.1397, 0.7885], ["O", "16f", 0.0814, 0.15, 0.0101], ["O", "16f", 0.2012, 0.2175, 0.3859], ["O", "16f", 0.224, 0.0008, 0.5594]], "relaxed_in": "r²SCAN", "starting_structure": "a calculated one from the Materials Project"}, "values": {"conductivity_W_per_m_K": 0.77, "conductivity_by_axis_W_per_m_K": {"a": 0.85, "b": 0.85, "c": 0.61}, "isotopically_pure_conductivity_W_per_m_K": 0.77, "conductivity_in_100_nm_grains_W_per_m_K": 0.74, "conductivity_by_axis_within_one_100_nm_grain_W_per_m_K": {"a": 0.82, "b": 0.83, "c": 0.56}, "frequency_below_which_heat_is_carried_in_100_nm_grains_cm-1": {"50%": 78, "90%": 796}, "percent_of_heat_by_the_lowest_three_branches_in_100_nm_grains": 33, "lattice_thermal_diffusivity_mm2_per_s": 0.43, "isochoric_heat_capacity_MJ_per_m3_K": 1.79, "heat_carriers": {"median_free_path_nm": 2.1, "median_speed_km_per_s": 1.6, "median_lifetime_ps": 1.7, "percent_of_heat_capacity_that_carries_half_the_heat": 2.8}, "frequency_below_which_heat_is_carried_cm-1": {"50%": 64, "90%": 784}, "percent_of_heat_by_frequency_cm-1": {"0 to 100": 57, "100 to 200": 8, "200 to 300": 7, "300 to 400": 6, "400 to 500": 4, "500 to 600": 5, "600 to 700": 1, "700 to 800": 2, "800 to 900": 4, "900 to 1000": 4, "over 1000": 1}, "percent_of_heat_by_branch": {"1": 18, "2": 14, "3": 4, "4": 4, "5": 3, "6": 1, "7 to 156": 56}, "modes_that_carry_the_most_heat": [{"branch": 3, "at": "q = (0, 0, 1/3)", "equivalent_wavevectors": 2, "frequency_cm-1": 22, "speed_km_per_s": 3.9, "lifetime_ps": 8.5, "percent_of_heat": 3.0}, {"branch": 1, "at": "q = (1/5, 0, 1/3)", "equivalent_wavevectors": 4, "frequency_cm-1": 20, "speed_km_per_s": 2.2, "lifetime_ps": 6.9, "percent_of_heat": 2.6}, {"branch": 2, "at": "q = (0, 1/3, 1/3)", "equivalent_wavevectors": 4, "frequency_cm-1": 22, "speed_km_per_s": 2.5, "lifetime_ps": 4.9, "percent_of_heat": 2.4}, {"branch": 2, "at": "q = (1/5, 0, 1/3)", "equivalent_wavevectors": 4, "frequency_cm-1": 22, "speed_km_per_s": 2.0, "lifetime_ps": 6.8, "percent_of_heat": 2.1}, {"branch": 2, "at": "q = (0, 0, 1/3)", "equivalent_wavevectors": 2, "frequency_cm-1": 8, "speed_km_per_s": 1.2, "lifetime_ps": 53, "percent_of_heat": 1.9}, {"branch": 1, "at": "q = (1/5, 1/3, 1/3)", "equivalent_wavevectors": 8, "frequency_cm-1": 24, "speed_km_per_s": 1.8, "lifetime_ps": 4.2, "percent_of_heat": 1.9}, {"branch": 1, "at": "q = (0, 0, 1/3)", "equivalent_wavevectors": 2, "frequency_cm-1": 6, "speed_km_per_s": 1.1, "lifetime_ps": 68, "percent_of_heat": 1.8}, {"branch": 1, "at": "q = (0, 1/3, 1/3)", "equivalent_wavevectors": 4, "frequency_cm-1": 20, "speed_km_per_s": 1.9, "lifetime_ps": 6.3, "percent_of_heat": 1.8}], "heat_capacity_weighted_anharmonic_linewidth_percent_of_frequency": 5.1, "cubic_forces_at_classical_thermal_displacements_percent_of_harmonic": 14, "four_phonon_percent_of_heat_carrying_phonons_scattering": 16, "tunnelling_percent_of_conductivity": 42}, "ground_state": {"method": "r²SCAN", "program": "dft", "energy_above_hull_meV_per_atom": 0, "magnetic_order": "none"}, "notes_on_the_results": {"notes": ["The isotopes' scattering is by Tamura's formula, with each atom's density of modes from our own sum over 6,410 wavevectors, in place of phono3py's widths.", "The four-phonon rates are our own sum of the golden rule. Beside the quartic constants, their amplitude has the cubic ones in second order, which cancel much of the quartic term where stiff bonds swing.", "Resonances, which the three-phonon rates already count, are subtracted from the four-phonon ones, and a rate that then falls below zero is set to zero.", "The conductivity may not be converged, since the mesh of phonons has only 90 wavevectors.", "The conductivity would be 13% higher without four-phonon scattering, and unchanged in the relaxation-time approximation.", "Our own correction for the longest sound waves, which phono3py's mesh samples poorly, gives 6% of the conductivity.", "The grains' walls are taken to scatter every phonon. The conductivity in grains includes 0.32 W/(m K) of tunnelling, which was calculated again with the walls' scattering added to the modes' widths. The values by axis within one grain include tunnelling.", "Tunnelling isn't calculated again for the mean values without four-phonon scattering and with one isotope of each element, but is held at 0.32 W/(m K).", "By the fitted force constants, the lowest optical mode at Γ is 32 cm⁻¹, moving the atoms mostly along b, with 62% of its kinetic energy on Rb, 18% on O (16% on O1) and 17% on Mo; and the lowest mode of the waves that double the cell, at the zone-boundary point q = (0, 0, 1), is 12 cm⁻¹, moving the atoms mostly along a, with 39% of its kinetic energy on Bi, 25% on Rb, 19% on O and 11% on Mo. Under 40 cm⁻¹ the fit can be off by tens of cm⁻¹, and can hide a weak instability. A mode can be low because its atoms are heavy, so these shares needn't show which atom is held most loosely.", "At 300 K its phonons are strongly damped. Heat then also shifts their frequencies, which is left out, and can change the value by a third or more.", "A separate calculation of its harmonic spectrum, by frozen waves, found no imaginary mode at its own wavevectors.", "The remaining notes are on the crystal's structure and ground state.", "The ground state's band edges weren't searched for again with spin–orbit coupling, so its gap with that may be too wide.", "Without spin–orbit coupling, a wide gap in r²SCAN of an oxide of Bi is typically within about 10% of the measured edge of absorption."]}, "run_times": {"this_property": ["Drawing of randomly displaced supercells: 4 s on 4 vCPUs (Intel Xeon).", "r²SCAN single point, 40 runs: from 16 s (156 atoms, 1 k-point) to 2.0 min (260 atoms, 2 k-points) on 16 vCPUs, summing to 35 min.", "r²SCAN DFPT permittivity and Born charges with their ground state (52 atoms, 16 k-points, further k-points of its own for the field's response): 1.7 min on 16 vCPUs (Intel Xeon).", "phono3py and our own script, phonon Boltzmann transport with three-phonon scattering and randomly sampled four-phonon processes, after a fit of force constants to given forces (52 atoms, 90 three-phonon q-points): 23 min on 16 vCPUs (AMD EPYC).", "Together these used 16 vCPU-hours."]}}